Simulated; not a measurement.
{"formula": "Ba2PtAu3Ga4", "space_group": "P-4m2", "property": "orbital make-up of the electronic states", "method": {"name": "r²SCAN, with Löwdin's projections of the states", "program": "our DFT code", "known_error": "In our tests on 61 crystals, our DFT code and VASP agreed within 0.05 eV on a centre and 1 point on a share nine times in ten, but another choice of orbitals often changes a share by 10 to 60% of itself, and typically moves a centre by 0.1 eV, or by 0.3 for an early metal's d and 0.7 for a metal's p."}, "notes": ["Our DFT code projects the states on free atoms' orbitals, made orthogonal by Löwdin's method, and our own script averages over energy, so counts and shares are approximate.", "A shell's centre is the mean energy of the middle 80% of its filled states, over all its element's atoms, and its marks are the means around their 10% and 90% points. Its count includes its share of the bonds, so a formally empty shell has one too.", "Energies are from the Fermi level, and states are counted down to −12 eV, or −17 for Ba 5p, Ga 4s and Ga 4p. A shell may have gaps between its marks, so its centre is a mean and needn't be a level. Weight in a distant band can pull a mark far out, and the centre too.", "Densities of states are of both spins, and are converged to about 5%, except beside narrow peaks and in dips. Those at the Fermi level are averaged over about 0.1 eV, so beside a steep edge they take in its tail.", "The rest of the states lies in shells that aren't named, such as most elements' outer s, or in no orbital, as between the atoms. Most metals' empty p shells aren't projected on, so their neighbours' counts and shares take in part of that weight.", "The empty d shell of Ba is projected on for the shares, and not for the counts.", "The d shell of Ba is wide enough to take in part of the neighbours' states, so its weight at the Fermi level can be too high.", "These states are calculated without spin–orbit coupling, which would split Au 5d, Ba 5p and Pt 5d."], "structure": {"cell": {"a": 4.621, "c": 10.47}, "sites": [["Ba", "2g", 0, 0.5, 0.2482], ["Pt", "1a", 0, 0, 0], ["Au", "1b", 0.5, 0.5, 0], ["Au", "2g", 0, 0.5, 0.6278], ["Ga", "1c", 0.5, 0.5, 0.5], ["Ga", "1d", 0, 0, 0.5], ["Ga", "2g", 0, 0.5, 0.8866]], "relaxed_in": "r²SCAN", "starting_structure": "a calculated one from the Alexandria database"}, "values": {"filled_shells": {"Ba 5p": {"electrons_per_atom": 6.0, "centre_eV": -13.49, "lower_mark_eV": -13.6, "upper_mark_eV": -12.4}, "Pt 5d": {"electrons_per_atom": 9.1, "centre_eV": -3.12, "lower_mark_eV": -4.6, "upper_mark_eV": -1.7}, "Au 5d": {"electrons_per_atom": 9.6, "centre_eV": -4.99, "lower_mark_eV": -6.0, "upper_mark_eV": -3.8}, "Ga 4s": {"electrons_per_atom": 1.5, "centre_eV": -6.17, "lower_mark_eV": -8.6, "upper_mark_eV": -1.5}, "Ga 4p": {"electrons_per_atom": 2.4, "centre_eV": -3.0, "lower_mark_eV": -7.4, "upper_mark_eV": -0.3}}, "states_at_the_fermi_level_per_eV_per_atom": 0.52, "mean_states_per_eV_per_atom_in_ranges_from_the_fermi_level": {"−1.5 to 0 eV": 0.44, "−0.3 to 0 eV": 0.49, "0 to 0.3 eV": 0.46, "0 to 1.5 eV": 0.44}, "shares_at_the_fermi_level_percent": {"Ga 4p": 51, "Ba 5d": 22, "Au 5d": 6, "Pt 5d": 5, "Ga 4s": 5, "the rest": 10}, "states_at_the_fermi_level_per_eV_per_atom_of_its_element": {"Ba 5d": 0.57, "Pt 5d": 0.27, "Au 5d": 0.11, "Ga 4s": 0.066, "Ga 4p": 0.66}}, "ground_state": {"method": "r²SCAN", "program": "our DFT code", "energy_above_hull_meV_per_atom": 23, "magnetic_order": "none"}, "notes_on_the_results": {"notes": ["Within 1.5 eV of the Fermi level the density of states, per eV and atom and averaged over about 0.1 eV, is highest (0.53) at +0.50 eV. Within 1.5 eV of the Fermi level it is lowest (0.25) at the lower end of that range."]}, "run_times": {"this_property": ["Our DFT code, r²SCAN single point with density of states, 2 runs (10 atoms, 256 k-points, 1,372-point k-mesh for the density of states): 32 to 35 s each on 16 vCPUs (AMD EPYC).", "Of these, the runs added for the analysis of the shells (methods run: r²SCAN) used 9.3 vCPU-minutes.", "Of these, the runs added for the analysis of the Fermi level (methods run: r²SCAN) used 8.5 vCPU-minutes.", "A calculation may also rest on runs that weren't added for it."]}}